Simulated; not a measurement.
{"formula": "Ni2RhBi4", "space_group": "C2/m", "property": "Bader charges", "method": {"name": "r²SCAN, with Bader's analysis of the density", "program": "our DFT code", "known_error": "In our tests on over 100 crystals, our DFT code's and VASP's mean charges of an element differed by 0.01 e in the median, and by about 0.3 e at most, in perchlorates, where our DFT code's match a calculation with all the electrons."}, "notes": ["Sites are numbered by element in the order of the structure's list, and are given only where an element's atoms differ by 0.05 e or more.", "A Bader charge is not an oxidation state: in a salt it's usually smaller, and in an alloy it also counts how the atoms share the space.", "Our own script averages the atoms' charges, and gives any maximum of the density on a bond between two like atoms of a non-metal or metalloid to those atoms.", "Electrons between the atoms, as in an electride, count as an atom's unless the density has a maximum there.", "The values leave out spin–orbit coupling."], "values": {"mean_charges_e": {"Ni": -0.24, "Rh": -0.5, "Bi": 0.24}, "charges_of_unlike_sites_e": {"Bi1": 0.2, "Bi2": 0.29}, "mean_basin_volumes_Å3": {"Ni": 14.5, "Rh": 19.0, "Bi": 26.8}}, "structure": {"cell": {"a": 12.994, "b": 4.034, "c": 6.922, "beta": 121.08}, "sites": [["Ni", "4i", 0.2506, 0, 0.2575], ["Rh", "2a", 0, 0, 0], ["Bi", "4i", 0.1303, 0, 0.4699], ["Bi", "4i", 0.3705, 0, 0.0425]], "relaxed_in": "r²SCAN", "starting_structure": "a calculated one from the Alexandria database"}, "ground_state": {"method": "r²SCAN", "program": "our DFT code", "energy_above_hull_meV_per_atom": 41, "magnetic_order": "none"}, "run_times": {"this_property": ["Our DFT code, r²SCAN single point with Bader charges (7 atoms, 560 k-points): 31 s on 4 vCPUs (AMD EPYC)."]}}